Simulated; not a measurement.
{"formula": "Pt3CuZn2", "space_group": "P4/mmm", "property": "electric field gradients and quadrupole couplings", "method": {"name": "r²SCAN", "program": "dft", "known_error": "These runs use's own PAW data, which differ from the ground state's."}, "notes": ["The gradients are for atoms at rest. Vzz is the tensor's principal value of largest size. A coupling is the size of eQVzz/h, for the isotope's tabulated quadrupole moment Q (Stone, IAEA, INDC(NDS)-0833, 2021). A site's number counts its element's sites in the structure's order.", "Spin–orbit coupling is left out, which can move the gradients at and beside Pt. In our tests it moved some heavy elements' by next to nothing, and Bi's in Bi₂Se₃ by over half."], "caution": "Some of these results are doubtful; see the notes after them.", "values": {"sites": {"Pt1": {"Vzz_1e21_V_per_m2": 18.7, "asymmetry": 0.0, "Vzz_axis": "along c"}, "Pt2": {"Vzz_1e21_V_per_m2": 13.3, "asymmetry": 0.0, "Vzz_axis": "along c"}, "Cu": {"Vzz_1e21_V_per_m2": -0.45, "asymmetry": 0.0, "isotope": "63Cu", "quadrupole_coupling_size_MHz": 2.41, "highest_NQR_line_MHz": 1.2}, "Zn": {"Vzz_1e21_V_per_m2": -2.42, "asymmetry": 0.0, "isotope": "67Zn", "quadrupole_coupling_size_MHz": 7.13, "highest_NQR_line_MHz": 2.14}}}, "structure": {"cell": {"a": 2.837, "c": 10.365}, "sites": [["Pt", "1a", 0, 0, 0], ["Pt", "2g", 0, 0, 0.3352], ["Cu", "1d", 0.5, 0.5, 0.5], ["Zn", "2h", 0.5, 0.5, 0.1699]], "relaxed_in": "r²SCAN", "starting_structure": "a calculated one from the Alexandria database"}, "ground_state": {"method": "r²SCAN", "program": "dft", "energy_above_hull_meV_per_atom": 7, "magnetic_order": "none"}, "notes_on_the_results": {"notes": ["By Löwdin's projections in the DFT code, Pt1's d orbitals hold 9.31 electrons, and dxy + dx²−y² − (dxz + dyz)/2 − dz² is −0.08, with z along the axis of Vzz; Pt2's d orbitals hold 9.26 electrons, and dxy + dx²−y² − (dxz + dyz)/2 − dz² is −0.09, with z along the axis of Vzz. These counts move charge from anions to cations, so they compare only between sites with like neighbours, and to about 0.03 electron. A positive imbalance makes Vzz more positive, but uneven p orbitals, which aren't counted, often outweigh it.", "The gradient at Pt1 and Pt2 is what is left of large parts that cancel.", "At Cu and Zn, a coarser mesh of k-points may change the gradient by up to a quarter, or by 0.04 × 10²¹ V/m² where it is small.", "We haven't compared a gradient at Pt1 and Pt2 with measurement, so the known error doesn't cover it."]}, "run_times": {"this_property": ["r²SCAN single point with electric field gradients (6 atoms, 4,800 k-points): 52 s on 4 vCPUs (Intel Xeon).", "r²SCAN single point with electric field gradients on a coarser k-mesh as a check (6 atoms, 2,166 k-points): 17 s on 4 vCPUs (Intel Xeon).", "r²SCAN single point (6 atoms, 1,014 k-points): 18 s on 4 vCPUs (AMD EPYC).", "Together these used 5.8 vCPU-minutes."]}}